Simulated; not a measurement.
{"formula": "Ag3Zn5", "space_group": "Cmmm", "property": "surface energy and work function", "of": {"face": "(0 0 1)", "terminations": ["Ag2Zn2, with AgZn3 at 2.20 Å beneath it as cut", "AgZn3, with Ag2Zn2 at 2.20 Å beneath it as cut"]}, "method": {"name": "r²SCAN on a slab", "program": "dft", "known_error": "In our r²SCAN tests, work functions were 0.2 eV too low on average and up to 0.7 (37 faces of 16 crystals), and five elements' mean surface energies within 21% of measurement; compounds' are untested."}, "notes": ["The surface stress is rough: in our test on one face of a metal, it went from 0.8 to 1.9 N/m with the mesh and the thickness.", "The cut breaks 21.8 Ag–Zn (2.70 to 2.77 Å), 21.8 Zn–Zn (2.63 to 3.12 Å) and 7.3 Ag–Ag (3.05 Å) bonds per nm², for the two new faces together.", "The slab's two sides differ, so its energy and stress are their means, and any pair of numbers is in the order of the terminations.", "The slab is bare and stoichiometric. A learned potential (PET-OMat) chose its cut and starting positions, from which r²SCAN relaxed it, with its middle held. A reconstruction may have been missed, and no other thickness was tried."], "caution": "Some of these results are doubtful; see the notes after them.", "values": {"mean_surface_energy_J_per_m2": 0.91, "work_function_eV": [4.62, 4.51], "mean_tensile_surface_stress_averaged_over_directions_N_per_m": 2.6, "outer_atoms_move_out_from_slab_middle_A": [{"Ag": 0.06, "Zn": 0.02}, {"Ag": -0.02, "Zn": 0.12}]}, "structure": {"cell": {"a": 6.235, "b": 8.833, "c": 4.404}, "sites": [["Ag", "2a", 0, 0, 0], ["Ag", "4j", 0, 0.2391, 0.5], ["Zn", "2b", 0.5, 0, 0], ["Zn", "4e", 0.25, 0.25, 0], ["Zn", "4h", 0.2697, 0, 0.5]], "relaxed_in": "r²SCAN", "starting_structure": "a calculated one from the Alexandria database", "slab": {"atoms": 24, "thickness_A": 13.2, "surface_cell": {"a": 5.41, "b": 5.41, "gamma": 109.6}}}, "ground_state": {"method": "r²SCAN", "program": "dft", "energy_above_hull_meV_per_atom": 32, "magnetic_order": "none"}, "notes_on_the_results": {"notes": ["Relaxed in a learned potential, the crystal itself gains a little by distorting, which may have lowered this surface energy by up to 0.06 J/m²."]}, "run_times": {"this_property": ["The learned potential PET-OMat, first guess at the structure, which DFT may not use (8 atoms): 7 s on 4 vCPUs (AMD EPYC).", "The learned potential PET-OMat, screening and relaxations of candidate slabs, 3 runs (at most 112 atoms): from 41 s (1 face) to 6.0 min (12 faces) on 16 vCPUs, summing to 7.7 min.", "r²SCAN relaxation in a fixed cell, 5 runs (cell with vacuum): from 19 s (24 atoms, 54 k-points, 5 steps) to 3.5 min (48 atoms, 35 k-points, 7 steps) on 16 vCPUs, summing to 7.6 min.", "r²SCAN single point, 9 runs: from 17 s (8 atoms, 1,755 k-points) to 2.4 min (48 atoms, 70 k-points, cell with vacuum) on 16 vCPUs (Intel Xeon), summing to 8.1 min.", "Together these used 6.2 vCPU-hours.", "These runs were for 5 cuts of its faces together."]}}